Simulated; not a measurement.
{"formula": "AuZrF6", "space_group": "P-1", "property": "refractive index and optical absorption", "method": {"name": "r²SCAN+rVV10 by independent particles, moved to HSE06's gap, without excitons, local fields, phonons or spin–orbit coupling", "program": "dft", "known_error": "We have no test on magnets, and in our tests on 54 other crystals with direct gaps over 1.2 eV, it missed the refractive index measured below the gap by 3% on average."}, "notes": ["In a magnet one shift for all transitions is crude, and those within an ion's own shell, which colour many such crystals, are missing. Local fields would lower the index and the absorption most for light polarised perpendicular to its layers. In our tests on four layered semiconductors, that index less the one within the layers was 0.2 to 0.6 too high, so a large birefringence may be half the real one, and a small one many times too small or of the wrong sign. If p, d or f levels of Au form a band edge, spin–orbit coupling mixes them, which can brighten a weak or forbidden transition, though not one that parity forbids.", "Spin–orbit coupling, which is left out, narrows the band gap by an estimated 0.14 eV, and may move the onsets by as much.", "The onsets share the error of HSE06's gap. We have no test on such magnets, and in our tests on 44 magnetic insulators of 3d metals HSE06 missed the measured gap by 0.7 eV on average.", "The remaining notes are on the crystal's structure and ground state.", "Without a U, the gap in r²SCAN+rVV10 of a compound with moments on an open d shell can be several times too narrow.", "With spin–orbit coupling a gap in r²SCAN+rVV10 is usually too narrow, so it needn't be nearer the real one than the gap without.", "r²SCAN+rVV10 can choose the wrong magnetic order, or give one to a crystal that really has none."], "caution": "The crystal's structure or ground state is in some doubt; see the notes after the results.", "values": {"refractive_index_at_long_wavelengths": 1.64, "electronic_permittivity": 2.68, "refractive_index_at_589_nm": 1.67, "refractive_index_at_589_nm_by_polarisation": {"at 51° from a": 1.58, "at 37° from b": 1.7, "at 26° from c": 1.73}, "birefringence_at_long_wavelengths": 0.113, "birefringence_at_589_nm": 0.145, "abbe_number": 19, "onset_of_direct_absorption_at_1_per_μm_eV": 3.26, "onset_above_band_gap_eV": 0.05, "onset_of_direct_absorption_at_10_per_μm_eV": 3.26, "direct_absorption_at_589_nm_per_μm": 0, "efficiency_of_an_ideal_solar_cell_0.5_μm_thick_by_direct_absorption_percent": 1.1}, "structure": {"cell": {"a": 4.904, "b": 5.193, "c": 5.762, "alpha": 86.44, "beta": 69.09, "gamma": 60.68}, "sites": [["Au", "1a", 0, 0, 0], ["Zr", "1g", 0, 0.5, 0.5], ["F", "2i", 0.1185, 0.1524, 0.2634], ["F", "2i", 0.2139, 0.2046, 0.7209], ["F", "2i", 0.4286, 0.4757, 0.2849]], "relaxed_in": "r²SCAN+rVV10", "starting_structure": "a calculated one from the Alexandria database"}, "ground_state": {"method": "r²SCAN+rVV10", "program": "dft", "energy_above_hull_meV_per_atom": 143, "magnetic_order": "antiferromagnetic"}, "notes_on_the_results": {"notes": ["Every transition is moved up by 1.61 eV, which makes the least direct gap 3.26 eV, as in HSE06. The band gap in HSE06 is 3.20 eV, and without phonons nothing is absorbed between the two.", "The transition across r²SCAN+rVV10's least direct gap is forbidden or nearly so: its Kane energy 2|p|²/m is under 0.01 eV. No transition at that point up to 3.0 eV higher has a mean Kane energy of 1 eV. But absorption is strong just above that gap, so the transition across the least direct gap doesn't describe the edge.", "The polarisations' onsets lie close together: their spread, from where one reaches 1 per μm to where all do, is 0.01 eV.", "Up to 10 eV, the mean ε₂, smoothed by 0.1 eV, has peaks of 0.12 at 4.7 eV, 0.57 at 5.8 eV and 2.6 at 7.6 eV.", "The remaining notes are on the crystal's structure and ground state.", "Learned potentials relaxed some other structures of this formula and put them higher, and DFT didn't calculate them, so one may still be lower."]}, "run_times": {"this_property": ["HSE06 single point with band energies (16 atoms, 40 k-points, bands at 7 k-points, spin-polarised): 50 s on 16 vCPUs (AMD EPYC).", "r²SCAN+rVV10 single point with independent-particle optics (16 atoms, 160 k-points, 80-point k-mesh for the optics, 134 bands, k·p interpolation between the k-points, spin-polarised): 51 s on 16 vCPUs (AMD EPYC).", "r²SCAN+rVV10 single point with independent-particle optics (16 atoms, 160 k-points, 1 k-point for the optics, 34 empty bands, spin-polarised): 47 s on 16 vCPUs (AMD EPYC).", "Together these used 39 vCPU-minutes."]}}